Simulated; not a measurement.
{"formula": "NaCu5O2(SeO3)2Cl3", "space_group": "Pnma", "property": "orbital make-up of the electronic states", "method": {"name": "r²SCAN+U (U = 3 eV on Cu), with Löwdin's projections of the states", "program": "our DFT code", "known_error": "In our tests on eleven compounds of Cr to Ni, VASP's U, which acts on other orbitals than our DFT code's, gave the d states 1 to 9 points more of the valence edge, in one made the lowest empty state another band's, and moved the d states' centre up by up to 0.4 eV and the anion's p down by up to 0.6 in the five where those were compared, while another choice of orbitals often changes a share by 10 to 60% of itself."}, "notes": ["Our DFT code projects the states on free atoms' orbitals, made orthogonal by Löwdin's method, and our own script averages over energy, so counts and shares are approximate.", "A shell's centre is the mean energy of the middle 80% of its filled states, over all its element's atoms, and its marks are the means around their 10% and 90% points. Its count includes its share of the bonds, so a formally empty shell has one too.", "What a shell has below the lowest energy that is counted, as in the 2s bands of N, O and F, is left out, so its count can be short.", "Energies are from the valence-band top, and states are counted down to −12 eV. A shell may have gaps between its marks, so its centre is a mean and needn't be a level. Weight in a distant band can pull a mark far out, and the centre too.", "The U lowers the filled states of the shell that it acts on and raises the empty ones, so these figures depend on its size.", "The shares of the highest filled and the lowest empty state are means over any states that are degenerate with them. Those within 0.3 eV can differ, since a flatter band nearby can outweigh that state.", "The rest of the states lies in shells that aren't named, such as most elements' outer s, or in no orbital, as between the atoms. Most metals' empty p shells aren't projected on, so their neighbours' counts and shares take in part of that weight.", "These states are calculated without spin–orbit coupling, which would split Se 4p.", "The remaining notes are on the crystal's structure and ground state.", "In our tests on ten oxides and oxychlorides of divalent Cu, the gap in r²SCAN with a U missed measured ones by 0.4 eV on average, and was from 1.0 too narrow to 0.4 too wide.", "r²SCAN+U can choose the wrong magnetic order, or give one to a crystal that really has none."], "caution": "The crystal's structure or ground state is in some doubt; see the notes after the results.", "structure": {"cell": {"a": 17.76, "b": 6.447, "c": 10.511}, "sites": [["Na", "4c", 0.094, 0.25, 0.2308], ["Cu", "4c", 0.2809, 0.25, 0.7229], ["Cu", "4c", 0.3663, 0.25, 0.0019], ["Cu", "4c", 0.4008, 0.25, 0.5007], ["Cu", "8d", 0.2375, 0.501, 0.9698], ["Se", "4c", 0.0694, 0.25, 0.9214], ["Se", "4c", 0.1146, 0.25, 0.5833], ["Cl", "4c", 0.2458, 0.25, 0.2236], ["Cl", "4c", 0.4119, 0.25, 0.7471], ["Cl", "4c", 0.4642, 0.25, 0.1334], ["O", "4c", 0.006, 0.25, 0.0435], ["O", "4c", 0.17, 0.25, 0.7123], ["O", "4c", 0.2726, 0.25, 0.9025], ["O", "4c", 0.2956, 0.25, 0.5435], ["O", "8d", 0.1252, 0.0497, 0.9743], ["O", "8d", 0.1511, 0.053, 0.4894]], "relaxed_in": "r²SCAN+U (U = 3 eV on Cu)", "starting_structure": "a calculated one from the Materials Project"}, "values": {"filled_shells": {"Cu 3d": {"electrons_per_atom": 9.2, "centre_eV": -3.45, "lower_mark_eV": -5.6, "upper_mark_eV": -1.6}, "Se 4p": {"electrons_per_atom": 2.1, "centre_eV": -5.31, "lower_mark_eV": -7.1, "upper_mark_eV": -1.7}, "Cl 3p": {"electrons_per_atom": 5.7, "centre_eV": -1.55, "lower_mark_eV": -3.6, "upper_mark_eV": -0.6}, "O 2p": {"electrons_per_atom": 5.0, "centre_eV": -3.45, "lower_mark_eV": -6.9, "upper_mark_eV": -0.9}}, "shares_within_0.3_eV_of_the_valence_band_top_percent": {"O 2p": 50, "Cu 3d": 23, "Cl 3p": 19, "Se 4p": 2, "the rest": 5}, "shares_within_0.3_eV_of_the_conduction_band_bottom_percent": {"Cu 3d": 66, "O 2p": 18, "Cl 3p": 5, "Se 4p": 4, "the rest": 8}, "shares_of_the_highest_filled_state_percent": {"O 2p": 48, "Cl 3p": 23, "Cu 3d": 21, "Se 4p": 3, "the rest": 5}, "shares_of_the_lowest_empty_state_percent": {"Cu 3d": 67, "O 2p": 15, "Se 4p": 5, "Cl 3p": 4, "the rest": 10}}, "ground_state": {"method": "r²SCAN+U", "program": "our DFT code", "energy_above_hull_meV_per_atom": 10, "magnetic_order": "antiferromagnetic"}, "notes_on_the_results": {"notes": ["The remaining notes are on the crystal's structure and ground state.", "The electrons with a U may settle in several states, and this is the lowest that a search found in this cell."]}, "run_times": {"this_property": ["Our DFT code, r²SCAN+U single point with density of states (76 atoms, 36 k-points, 216-point k-mesh for the density of states, spin-polarised): 32 min on 16 vCPUs (Intel Xeon)."]}}